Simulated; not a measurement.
{"formula": "ErFeO3", "space_group": "Pnma", "property": "phonon spectrum", "method": {"name": "harmonic phonons by finite displacements in r²SCAN+U", "program": "Our DFT code for the forces and phonopy 4.13 for the interpolation, with our own scripts for the force constants and sums", "known_error": "In our tests of r²SCAN on magnetic insulators, mostly with a U, the highest optical frequency at Γ, without any longitudinal shift, was typically 1% from the measured one and at worst 35% (17 crystals), and the entropy, which lacks the spins' part, up to 22% too low (4)."}, "notes": ["The force constants are from frozen waves at 8 distinct wavevectors, on a superlattice that is at least 10 Å across.", "The LO–TO splitting is from Born charges and ε∞ found by perturbation theory in our DFT code with PBEsol+U, on the crystal as relaxed in PBEsol+U, with a U of 3.5 eV on Fe, so the longitudinal modes and the highest frequency are less sure than the rest.", "The sums over the modes are given whether or not the crystal survives to each temperature, and leave out anharmonicity, thermal expansion and the spins' part.", "The sums also lack the part of the 4f electrons that are held in the core.", "An instability between the calculated wavevectors could be missed, as could a weak one to a uniform strain.", "The Debye temperature is that of a Debye spectrum with the same mean frequency, and can lie far from the usual one, which rests on the sound waves.", "The dispersion's lines are in the reciprocal axes of the conventional cell, and run from Γ up to the wave that doubles the primitive cell. A point with * is interpolated, which is least sure for the lowest branches, and can make a real mode imaginary. At ζ = 0 the longitudinal modes have their shift for that direction.", "Wavevectors q are in the reciprocal axes of the conventional cell.", "Our tests of these vibrations against measurement had no crystal with a partly filled 4f shell in the core.", "The remaining notes are on the crystal's structure and ground state.", "Er is calculated as trivalent, with its 4f electrons held in the core, so their moment and levels are left out. Its PAW file is pslibrary's, regenerated with an added f projector that was set by agreement with VASP.", "In our tests on oxides, the gap in r²SCAN with a U missed measured ones by 0.5 eV on average, and was about as often too wide as too narrow.", "r²SCAN+U can choose the wrong magnetic order, or give one to a crystal that really has none."], "structure": {"cell": {"a": 5.575, "b": 7.587, "c": 5.23}, "sites": [["Er", "4c", 0.0716, 0.25, 0.4789], ["Fe", "4a", 0, 0, 0], ["O", "4c", 0.4555, 0.25, 0.6194], ["O", "8d", 0.1941, 0.561, 0.6907]], "relaxed_in": "r²SCAN+U (U = 2.5 eV on Fe)", "starting_structure": "a measured one from the Crystallography Open Database"}, "values": {"has_imaginary_modes": false, "highest_frequency_cm-1": 656, "optical_frequencies_at_gamma_cm-1": [75, 102, 110, 113, 115, 117, 130, 136, 150, 162, 163, 168, 177, 197, 204, 238, 241, 258, 259, 264, 273, 287, 301, 311, 314, 318, 324, 330, 339, 346, 350, 362, 363, 366, 367, 377, 424, 428, 429, 437, 444, 447, 478, 486, 502, 503, 510, 529, 531, 535, 536, 550, 558, 566, 607, 635, 654], "frequencies_at_zone_boundary_cm-1": {"q = (1/2, 0, 1/2)": [64, 64, 76, 76, 100, 100, 103, 103, 112, 112, 165, 165, 166, 166, 191, 191, 203, 203, 253, 253, 256, 256, 258, 258, 262, 262, 302, 302, 336, 336, 337, 337, 344, 344, 394, 394, 404, 404, 419, 419, 434, 434, 438, 438, 441, 441, 482, 482, 526, 526, 534, 534, 543, 543, 577, 577, 623, 623, 633, 633], "q = (0, 1/2, 0)": [65, 65, 77, 77, 91, 91, 109, 109, 127, 127, 137, 137, 168, 168, 185, 185, 216, 216, 236, 236, 257, 257, 262, 262, 302, 302, 313, 313, 320, 320, 337, 337, 338, 338, 354, 354, 404, 404, 406, 406, 432, 432, 458, 458, 467, 467, 492, 492, 526, 526, 530, 530, 540, 540, 553, 553, 624, 624, 650, 650], "q = (1/2, 1/2, 0)": [71, 71, 71, 71, 100, 100, 100, 100, 127, 127, 127, 127, 210, 210, 210, 210, 238, 238, 238, 238, 254, 254, 254, 254, 275, 275, 275, 275, 333, 333, 333, 333, 352, 352, 352, 352, 410, 410, 410, 410, 442, 442, 442, 442, 492, 492, 492, 492, 504, 504, 504, 504, 553, 553, 553, 553, 651, 651, 651, 651], "q = (0, 0, 1/2)": [78, 78, 81, 81, 91, 91, 94, 94, 114, 114, 144, 144, 168, 168, 214, 214, 224, 224, 235, 235, 242, 242, 260, 260, 287, 287, 307, 307, 309, 309, 330, 330, 362, 362, 380, 380, 382, 382, 418, 418, 427, 427, 452, 452, 453, 453, 466, 466, 501, 501, 526, 526, 552, 552, 580, 580, 644, 644, 650, 650], "q = (1/2, 0, 0)": [78, 78, 79, 79, 97, 97, 110, 110, 123, 123, 134, 134, 160, 160, 228, 228, 230, 230, 234, 234, 242, 242, 257, 257, 280, 280, 296, 296, 324, 324, 333, 333, 353, 353, 374, 374, 379, 379, 421, 421, 443, 443, 461, 461, 466, 466, 478, 478, 520, 520, 526, 526, 548, 548, 561, 561, 642, 642, 645, 645], "q = (0, 1/2, 1/2)": [82, 82, 84, 84, 96, 96, 98, 98, 107, 107, 120, 120, 207, 207, 213, 213, 230, 230, 236, 236, 244, 244, 246, 246, 282, 282, 308, 308, 309, 309, 320, 320, 358, 358, 375, 375, 404, 404, 419, 419, 423, 423, 437, 437, 461, 461, 487, 487, 501, 501, 503, 503, 547, 547, 585, 585, 649, 649, 654, 654], "q = (1/2, 1/2, 1/2)": [83, 83, 83, 83, 93, 93, 93, 93, 128, 128, 128, 128, 191, 191, 191, 191, 236, 236, 236, 236, 248, 248, 248, 248, 288, 288, 288, 288, 335, 335, 335, 335, 367, 367, 367, 367, 411, 411, 411, 411, 429, 429, 429, 429, 474, 474, 474, 474, 519, 519, 519, 519, 559, 559, 559, 559, 637, 637, 637, 637]}, "dispersion_cm-1": {"(ζ, 0, 0)": {"ζ = 0": [0, 0, 0, 75, 102, 110, 113, 115, 117, 130, 136, 150, 162, 163, 168, 177, 198, 204, 238, 258, 259, 262, 264, 273, 287, 301, 311, 314, 318, 330, 339, 346, 350, 363, 363, 366, 367, 377, 412, 424, 428, 429, 437, 444, 478, 486, 502, 503, 510, 515, 529, 531, 535, 549, 558, 566, 607, 634, 635, 654], "ζ = 1/4*": [46, 54, 79, 86, 97, 105, 109, 110, 114, 121, 134, 148, 156, 163, 194, 195, 198, 213, 242, 249, 258, 259, 273, 276, 280, 285, 293, 312, 313, 331, 338, 343, 351, 355, 368, 370, 376, 384, 399, 431, 433, 439, 448, 450, 464, 485, 490, 493, 505, 528, 528, 530, 540, 551, 555, 564, 619, 639, 641, 653], "ζ = 1/2": [78, 78, 79, 79, 97, 97, 110, 110, 123, 123, 134, 134, 160, 160, 228, 228, 230, 230, 234, 234, 242, 242, 257, 257, 280, 280, 296, 296, 324, 324, 333, 333, 353, 353, 374, 374, 379, 379, 421, 421, 443, 443, 461, 461, 466, 466, 478, 478, 520, 520, 526, 526, 548, 548, 561, 561, 642, 642, 645, 645]}, "(0, ζ, 0)": {"ζ = 0": [0, 0, 0, 75, 102, 110, 113, 115, 117, 130, 136, 162, 163, 168, 177, 182, 197, 204, 238, 241, 258, 259, 273, 287, 297, 301, 311, 318, 319, 324, 330, 339, 346, 350, 363, 363, 367, 377, 424, 428, 429, 437, 444, 447, 478, 478, 486, 503, 505, 510, 531, 535, 536, 550, 558, 566, 607, 616, 635, 654], "ζ = 1/4*": [35, 42, 60, 79, 96, 104, 105, 113, 124, 128, 133, 153, 166, 174, 174, 194, 194, 215, 234, 243, 253, 258, 269, 276, 299, 302, 307, 320, 321, 321, 335, 336, 342, 342, 358, 359, 381, 387, 419, 424, 434, 435, 438, 454, 478, 480, 482, 500, 512, 517, 534, 534, 535, 543, 556, 562, 616, 620, 641, 654], "ζ = 1/2": [65, 65, 77, 77, 91, 91, 109, 109, 127, 127, 137, 137, 168, 168, 185, 185, 216, 216, 236, 236, 257, 257, 262, 262, 302, 302, 313, 313, 320, 320, 337, 337, 338, 338, 354, 354, 404, 404, 406, 406, 432, 432, 458, 458, 467, 467, 492, 492, 526, 526, 530, 530, 540, 540, 553, 553, 624, 624, 650, 650]}, "(0, 0, ζ)": {"ζ = 0": [0, 0, 0, 75, 102, 110, 113, 116, 117, 130, 136, 150, 162, 163, 168, 192, 197, 204, 238, 241, 258, 264, 273, 275, 301, 311, 314, 318, 324, 330, 330, 339, 346, 350, 363, 366, 367, 377, 388, 428, 429, 437, 444, 447, 478, 486, 502, 503, 510, 521, 529, 535, 536, 540, 550, 558, 607, 633, 635, 654], "ζ = 1/4*": [47, 48, 84, 91, 92, 105, 106, 107, 109, 114, 125, 155, 157, 177, 184, 195, 212, 212, 230, 245, 249, 262, 275, 277, 287, 296, 304, 313, 318, 321, 332, 334, 343, 370, 371, 372, 374, 384, 392, 428, 433, 434, 440, 442, 461, 478, 478, 491, 493, 523, 528, 529, 540, 551, 559, 577, 628, 639, 639, 656], "ζ = 1/2": [78, 78, 81, 81, 91, 91, 94, 94, 114, 114, 144, 144, 168, 168, 214, 214, 224, 224, 235, 235, 242, 242, 260, 260, 287, 287, 307, 307, 309, 309, 330, 330, 362, 362, 380, 380, 382, 382, 418, 418, 427, 427, 452, 452, 453, 453, 466, 466, 501, 501, 526, 526, 552, 552, 580, 580, 644, 644, 650, 650]}}, "density_of_states": {"bin_width_cm-1": 40, "percent_of_modes": [0, 4, 11, 5, 5, 7, 9, 6, 9, 6, 8, 7, 7, 7, 3, 3, 4]}, "mean_frequency_cm-1": 333, "mean_frequency_by_element_cm-1": {"Er": 130, "Fe": 263, "O": 424}, "debye_temperature_of_the_mean_frequency_K": 639, "widest_gap_cm-1": 22, "branch_groups": [{"branches": 56, "range_cm-1": [0, 585], "kinetic_energy_percent": {"O": 58, "Er": 21, "Fe": 21}}, {"branches": 4, "range_cm-1": [607, 656], "kinetic_energy_percent": {"O": 95}}], "zero_point_energy_meV_per_atom": 61.9, "vibrational_free_energy_meV_per_atom": {"50 K": 62, "100 K": 60, "200 K": 51, "298 K": 34, "600 K": -56, "1000 K": -231}, "vibrational_entropy_J_per_K_mol_atoms": {"50 K": 1.4, "100 K": 5.0, "200 K": 13.2, "298 K": 20.3, "600 K": 35.6, "1000 K": 47.8}, "isochoric_heat_capacity_J_per_K_mol_atoms": {"50 K": 3.1, "100 K": 7.9, "200 K": 15.7, "298 K": 19.7, "600 K": 23.4, "1000 K": 24.4}, "isochoric_specific_heat_at_298_K_J_per_g_K": 0.363, "mean_on_site_force_constant_N_per_m": {"Er": 228, "Fe": 259, "O": 186}, "rms_displacement_along_one_axis_at_298_K_Å": {"Er": 0.067, "Fe": 0.062, "O": 0.075}, "rms_displacement_along_one_axis_at_0_K_Å": {"Er": 0.031, "Fe": 0.037, "O": 0.054}, "rms_displacement_by_axis_at_298_K_Å": {"Er": {"a": 0.06, "b": 0.073, "c": 0.068}, "Fe": {"a": 0.062, "b": 0.061, "c": 0.063}, "O": {"a": 0.072, "b": 0.078, "c": 0.074}}}, "measured": ["Measured: highest zone-centre phonon 643 cm⁻¹ (single crystal, 295 K, Raman)."], "ground_state": {"method": "r²SCAN+U", "program": "our DFT code", "energy_above_hull_meV_per_atom": 0, "magnetic_order_without_4f_moments": "antiferromagnetic"}, "notes_on_the_results": {"notes": ["The optical frequencies at Γ are without the shift of the longitudinal modes, which takes none above the highest.", "The zone's boundary is listed only where a wave doubles the cell. The softest mode there has 78% of its kinetic energy on Er, 12% on O and 11% on Fe, and moves the atoms mostly along b. Er moves furthest.", "The forces are those of its calculated antiferromagnetic order at 0 K."]}, "run_times": {"this_property": ["Our DFT code, r²SCAN+U single point, 81 runs (spin-polarised): from 13 s (20 atoms, 96 k-points) to 70 s (40 atoms, 48 k-points) on 16 vCPUs, summing to 64 min.", "Our DFT code, PBEsol+U single point (20 atoms, 54 k-points, spin-polarised): 26 s on 4 vCPUs (AMD EPYC).", "Our DFT code, PBEsol+U single point (20 atoms, 200 k-points, spin-polarised): 17 s on 16 vCPUs (AMD EPYC).", "Our DFT code, PBEsol+U relaxation (20 atoms, 54 k-points, spin-polarised, 6 steps): 41 s on 16 vCPUs (AMD EPYC).", "Our DFT code, PBEsol+U single point with band energies, 2 runs (20 atoms, 200 k-points, spin-polarised): 21 s (bands at 10 k-points) and 32 s (bands at 101 k-points) on 16 vCPUs (AMD EPYC).", "Our DFT code, PBEsol+U DFPT permittivity and Born charges with their ground state (20 atoms, 72 k-points, 288-point k-mesh for the field's response in a reduced basis, spin-polarised): 4.5 min on 16 vCPUs (AMD EPYC).", "phonopy, phonon spectrum and thermal properties from given force constants (20 atoms): 4 s on 4 vCPUs (AMD EPYC).", "phonopy, phonon density of states from given force constants (20 atoms): 2 s on 4 vCPUs (AMD EPYC).", "phonopy, phonon dispersion from given force constants (20 atoms): 2 s on 4 vCPUs (AMD EPYC).", "Together these used 19 vCPU-hours."]}}